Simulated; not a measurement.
{"formula": "Hf2Ir5Si3", "space_group": "Cmc2_1", "property": "plasma frequency and Fermi velocity", "method": {"name": "r²SCAN", "program": "The DFT code and BoltzTraP2 26.3.1", "known_error": "In our tests on 28 metals, its plasma frequencies missed the measured ones by 13% in the median and were mostly too high, most of all in the magnets Fe and FeSn, at 1.7 and 2.6 times the measured."}, "notes": ["BoltzTraP2 interpolated the bands from 330 irreducible k-points. The sums over the Fermi surface are at 300 K, without spin–orbit coupling. The plasma frequency is Drude's, unscreened. All electrons are taken to have one mean free path λ, which isn't calculated. Correlations that make electrons heavier are left out."], "structure": {"cell": {"a": 3.905, "b": 23.42, "c": 6.542}, "sites": [["Hf", "4a", 0, 0.0229, 0], ["Hf", "4a", 0, 0.3245, 0.0289], ["Ir", "4a", 0, 0.0967, 0.3611], ["Ir", "4a", 0, 0.207, 0.255], ["Ir", "4a", 0, 0.2068, 0.8369], ["Ir", "4a", 0, 0.3738, 0.545], ["Ir", "4a", 0, 0.4448, 0.1652], ["Si", "4a", 0, 0.1119, 0.7491], ["Si", "4a", 0, 0.2671, 0.5446], ["Si", "4a", 0, 0.4575, 0.794]], "relaxed_in": "r²SCAN", "starting_structure": "a calculated one from the Alexandria database"}, "values": {"plasma_frequency_eV": 2.11, "rms_fermi_velocity_1e5_m_per_s": 2.89, "resistivity_times_mean_free_path_1e-16_ohm_m2": 33.9, "lowest_plasma_frequency_eV": 1.32, "highest_plasma_frequency_eV": 2.49, "resistivity_times_mean_free_path_along_best_axis_1e-16_ohm_m2": 23.6, "resistivity_times_mean_free_path_along_worst_axis_1e-16_ohm_m2": 85.9}, "ground_state": {"method": "r²SCAN", "program": "dft", "energy_above_hull_meV_per_atom": 72, "magnetic_order": "none"}, "notes_on_the_results": {"notes": ["The plasma frequency is 2.49 eV along a, 2.34 along c and 1.32 along b, with a root mean square of 2.11. On their own k-mesh, these sums have 0.31 states per eV and atom at the Fermi level.", "The resistivity times λ is 23.6 × 10⁻¹⁶ Ω m² along a, 28.9 along c and 85.9 along b, with a harmonic mean of 33.9."]}, "run_times": {"this_property": ["r²SCAN single point with band energies, 5 runs (20 atoms, 144 k-points): from 43 s (bands at 62 k-points) to 1.7 min (bands at 330 k-points) on 16 vCPUs, summing to 5.7 min.", "BoltzTraP2, band interpolation and Boltzmann transport, 3 runs (20 atoms, 7 bands): from 3 s (159 irreducible k-points) to 4 s (330 irreducible k-points) on 4 vCPUs (AMD EPYC), summing to 11 s.", "Together these used 92 vCPU-minutes."]}}